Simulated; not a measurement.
{"formula": "CuAl", "space_group": "C2/m", "property": "dilute substitutional solute", "of": {"solute": "Te"}, "method": {"name": "r²SCAN supercell, relaxed in a fixed cell and corrected for its strain", "program": "dft", "known_error": "In pure non-magnetic metals, plain r²SCAN missed 22 measured heats of solution by 0.13 eV on average and up to 0.5, 32 changes of volume by 0.6 Å³ and up to 3.8, with transition metals' the worst, and 18 bindings with a vacancy by 0.07 eV and up to 0.2, and all three heats at saturation were 0.3 to 0.7 eV too high; no compound was checked."}, "notes": ["One atom of Te took the place of one of Al or Cu in a supercell of 80 atoms that repeats every 10.6 Å, and the atoms were relaxed in the fixed cell. Each of six unlike sites was calculated.", "An element's sites are numbered in the order in which the structure lists them."], "values": {"replaces": "Al", "site": ["Al", "4i", 0.1557, 0, 0.8499], "heat_of_solution_from_its_element_eV": 1.84, "chemical_potential_of_the_replaced_atom_for_that_heat_from_its_element_eV": -0.26, "heat_of_solution_at_saturation_eV": 2.6, "change_of_volume_Å3_per_solute_atom": 12.0}, "structure": {"cell": {"a": 11.989, "b": 4.064, "c": 6.859, "beta": 124.98}, "sites": [["Cu", "2a", 0, 0, 0], ["Cu", "4i", 0.1088, 0, 0.4455], ["Cu", "4i", 0.2579, 0, 0.2753], ["Al", "2d", 0, 0.5, 0.5], ["Al", "4i", 0.1557, 0, 0.8499], ["Al", "4i", 0.3773, 0, 0.7591]], "relaxed_in": "r²SCAN", "starting_structure": "a measured one from the Crystallography Open Database"}, "ground_state": {"method": "r²SCAN", "program": "dft", "energy_above_hull_meV_per_atom": 0, "magnetic_order": "none"}, "notes_on_the_results": {"notes": ["Its heat of solution on Al2 is 1.84 eV, counted from trigonal Te (space group P3_121). That is for the growth of the host that favours the solute most, with a chemical potential, counted from the element at 0 K, of −0.26 eV for Al, in equilibrium with solid Cu₉Al₄ from the Materials Project. The heat would be 2.22 eV on Al3, 2.32 eV on Al1, 3.46 eV on Cu1, 3.53 eV on Cu3 and 3.72 eV on Cu2, in the growth that favours each. So those differences needn't be site preferences. The Te prefers the site of Al2 to that of Cu1 by 1.72 eV where the host is grown poorest in Al, and the site of Al2 to that of Cu1 by 1.52 eV where it is poorest in Cu. At saturation the heat on Al2 is 2.60 eV, with chemical potentials, counted from the elements at 0 K, of −0.76 eV for Te and −0.26 eV for Al, in equilibrium with solid Al₂Te₃ from the Materials Project and solid Cu₉Al₄ from the Materials Project. The higher the heat at saturation, the less dissolves.", "With the Te on Al2, relaxing moves the nearest atoms: 6 Cu by 0.06 to 0.19 Å outwards; 4 Al by 0.14 Å outwards on average. The Te ends 0.06 Å off the site, and as nearest neighbours has 6 Cu at 2.58 to 2.76 Å and 4 Al at 3.00 Å. By the cell's stress and the host's bulk modulus, each atom of Te would swell the crystal by 12.0 Å³, or 88% of a mean atom's volume. For the fixed cell's strain, 0.03 eV has been taken off its energy there. For a large misfit, larger cells changed the heats by up to 0.2 eV in our three tests, and may change them by more. This state has no moments, and no run started with one on the solute.", "On Al3 the Te would change the volume by +13.0 Å³, and has 8 Cu at 2.58 to 2.87 Å and 2 Al at 2.94 to 2.99 Å. On Al1 it would change the volume by +13.2 Å³, and has 6 Cu at 2.51 to 2.68 Å and 4 Al at 2.98 Å. On Cu1 it would change the volume by +22.4 Å³, and has 4 Cu at 2.63 to 2.65 Å and 6 Al at 2.76 to 2.87 Å. On Cu3 it would change the volume by +22.2 Å³, and has 7 Al at 2.51 to 3.23 Å and 4 Cu at 2.63 to 3.07 Å.", "No site between the atoms was calculated. Each cell was relaxed again after the Te had been pushed 0.3 Å off its place, so that no symmetry could hold it. That gained no more than 0.02 eV. A lower form may still have been missed. Zero-point motion and the entropy of vibrations are left out."]}, "run_times": {"this_property": ["Choice of a supercell: 3 s on 16 vCPUs (AMD EPYC).", "r²SCAN single point (10 atoms, 1,176 k-points): 2.4 min on 4 vCPUs (Intel Xeon 6975P-C).", "r²SCAN single point, 14 runs: from 34 s (10 atoms, 1,176 k-points) to 5.8 min (80 atoms, 147 k-points) on 16 vCPUs (AMD EPYC), summing to 36 min.", "r²SCAN relaxation in a fixed cell, 18 runs (80 atoms, 16 k-points): from 55 s (4 steps) to 2.0 min (5 steps) on 16 vCPUs (AMD EPYC), summing to 27 min.", "Together these used 17 vCPU-hours.", "Its runs, timed or not, include those on the perfect crystal, but not any shared ones behind its elements' energies and its competing phases."]}}